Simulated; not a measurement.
{"formula": "BiN2F3", "space_group": "P2_1/m", "property": "refractive index and optical absorption", "method": {"name": "r²SCAN+rVV10 by independent particles, moved to HSE06's gap, without excitons, local fields, phonons or spin–orbit coupling", "program": "dft", "known_error": "In our tests on 54 crystals with direct gaps over 1.2 eV, it missed the refractive index measured below the gap by 3% on average, while Abbe numbers were about a quarter too high, and absorption near the edge was often only half the measured."}, "notes": ["Local fields would lower the index and the absorption most for light polarised perpendicular to its layers. In our tests on four layered semiconductors, that index less the one within the layers was 0.2 to 0.6 too high, so a large birefringence may be half the real one, and a small one many times too small or of the wrong sign. If p, d or f levels of Bi form a band edge, spin–orbit coupling mixes them, which can brighten a weak or forbidden transition, though not one that parity forbids, and can shrink the spread between polarisations.", "The onsets share the error of HSE06's gap. In our tests on 56 compounds of Tl, Pb or Bi, HSE06 without spin–orbit coupling missed the measured gap by 0.5 eV on average, and was usually too wide.", "Coordinates of k are in the reciprocal axes of the conventional cell.", "The remaining notes are on the crystal's structure and ground state.", "Without spin–orbit coupling, the gap in r²SCAN+rVV10 of a compound of Pb, Bi or Po can be far wider than the real one, as it is in PbTe and Bi₂Te₃.", "With spin–orbit coupling a gap in r²SCAN+rVV10 is usually too narrow, so it needn't be nearer the real one than the gap without."], "caution": "Some of these results are doubtful; see the notes after them.", "values": {"refractive_index_at_long_wavelengths": 1.59, "electronic_permittivity": 2.53, "refractive_index_at_589_nm": 1.61, "refractive_index_at_589_nm_by_polarisation": {"at 21° from c": 1.55, "along b": 1.59, "at 17° from a": 1.69}, "birefringence_at_long_wavelengths": 0.132, "birefringence_at_589_nm": 0.139, "abbe_number": 45, "onset_of_direct_absorption_at_1_per_μm_eV": 6.39, "onset_above_band_gap_eV": 0.09, "onset_of_direct_absorption_at_10_per_μm_eV": 6.53, "direct_absorption_at_589_nm_per_μm": 0, "efficiency_of_an_ideal_solar_cell_0.5_μm_thick_by_direct_absorption_percent": 0.0}, "structure": {"cell": {"a": 4.421, "b": 7.145, "c": 6.659, "beta": 86.03}, "sites": [["Bi", "2e", -0.0869, 0.25, 0.0629], ["N", "2e", 0.257, 0.25, 0.4631], ["N", "2e", 0.4801, 0.25, 0.5246], ["F", "2e", 0.399, 0.25, -0.0042], ["F", "4f", -0.0654, 0.0556, 0.8206]], "relaxed_in": "r²SCAN+rVV10", "starting_structure": "a calculated one from the Alexandria database"}, "ground_state": {"method": "r²SCAN+rVV10", "program": "dft", "energy_above_hull_meV_per_atom": 102, "magnetic_order": "none"}, "notes_on_the_results": {"notes": ["Every transition is moved up by 0.98 eV, which makes the least direct gap 6.39 eV, as in HSE06. The band gap in HSE06 is 6.31 eV, and without phonons nothing is absorbed between the two.", "The transition across r²SCAN+rVV10's least direct gap, at a point near k = (0.39, 0.07, 0), is weak: its Kane energy 2|p|²/m is 0.85 eV, as a mean over polarisations. The first transition at that point whose mean Kane energy is 1 eV or more lies 0.55 eV higher.", "Some polarisation reaches 1 per μm at 6.39 eV, and at 6.70 eV all of them do, a spread of 0.31 eV. The first polarisation lies nearly perpendicular to the bc plane and the last along c, 85° apart.", "Up to 13 eV, the mean ε₂, smoothed, has peaks of 1.9 at 7.0 eV, 3.0 at 8.1 eV, 3.3 at 9.3 eV and 4.4 at 11.2 eV.", "Spin–orbit coupling, which is left out, narrows the least direct gap by 0.72 eV, and may move the onsets by as much.", "The remaining notes are on the crystal's structure and ground state.", "The crystal's relaxation moved far from the starting structure."]}, "run_times": {"this_property": ["HSE06 single point with band energies (12 atoms, 24 k-points, bands at 6 k-points): 14 s on 16 vCPUs (AMD EPYC).", "r²SCAN+rVV10 single point with independent-particle optics, 2 runs (12 atoms, 84 k-points): 22 s (1 k-point for the optics, 26 empty bands) and 3.9 min (43 empty bands) on 4 vCPUs (AMD EPYC).", "Together these used 21 vCPU-minutes."]}}